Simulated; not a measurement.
{"formula": "GaCrF3", "space_group": "P-1", "property": "orbital make-up of the electronic states", "method": {"name": "r²SCAN+U+rVV10 (U = 1 eV on Cr), with Löwdin's projections of the states", "program": "our DFT code", "known_error": "In our tests on eleven compounds of Cr to Ni, VASP's U, which acts on other orbitals than our DFT code's, gave the d states 1 to 9 points more of the valence edge, in one made the lowest empty state another band's, and moved the d states' centre up by up to 0.4 eV and the anion's p down by up to 0.6 in the five where those were compared, while another choice of orbitals often changes a share by 10 to 60% of itself."}, "notes": ["Our DFT code projects the states on free atoms' orbitals, made orthogonal by Löwdin's method, and our own script averages over energy, so counts and shares are approximate.", "A shell's centre is the mean energy of the middle 80% of its filled states, over all its element's atoms, and its marks are the means around their 10% and 90% points. Its count includes its share of the bonds, so a formally empty shell has one too.", "What a shell has below the lowest energy that is counted, as in the 2s bands of N, O and F, is left out, so its count can be short.", "Energies are from the valence-band top, and states are counted down to −12 eV, or −17 for Ga 4s. A shell may have gaps between its marks, so its centre is a mean and needn't be a level. Weight in a distant band can pull a mark far out, and the centre too.", "The U lowers the filled states of the shell that it acts on and raises the empty ones, so these figures depend on its size.", "The shares of the highest filled and the lowest empty state are means over any states that are degenerate with them. Those within 0.3 eV can differ, since a flatter band nearby can outweigh that state.", "The rest of the states lies in shells that aren't named, such as most elements' outer s, or in no orbital, as between the atoms. Most metals' empty p shells aren't projected on, so their neighbours' counts and shares take in part of that weight.", "The remaining notes are on the crystal's structure and ground state.", "In our tests on five chlorides and bromides, the gap in r²SCAN with a U was up to 1.5 eV too narrow. We have tested no fluoride, whose gap may be several eV too narrow.", "r²SCAN+U+rVV10 can choose the wrong magnetic order, or give one to a crystal that really has none."], "caution": "The crystal's structure or ground state is in some doubt; see the notes after the results.", "structure": {"cell": {"a": 4.451, "b": 5.165, "c": 7.376, "alpha": 97.05, "beta": 103.78, "gamma": 111.83}, "sites": [["Ga", "2i", 0.1889, 0.1917, 0.3938], ["Cr", "2i", 0.3332, 0.6957, 0.0425], ["F", "2i", 0.2995, 0.8808, 0.2783], ["F", "2i", 0.1637, 0.9183, 0.883], ["F", "2i", 0.543, 0.465, 0.1711]], "relaxed_in": "r²SCAN+U+rVV10 (U = 1 eV on Cr)", "starting_structure": "a calculated one from the Alexandria database"}, "values": {"filled_shells": {"Ga 4s": {"electrons_per_atom": 1.5, "centre_eV": -3.42, "lower_mark_eV": -8.1, "upper_mark_eV": -0.5}, "Ga 4p": {"electrons_per_atom": 0.8, "centre_eV": -4.13, "lower_mark_eV": -7.4, "upper_mark_eV": -1.0}, "Cr 3d": {"electrons_per_atom": 4.3, "centre_eV": -2.09, "lower_mark_eV": -6.6, "upper_mark_eV": -0.9}, "F 2p": {"electrons_per_atom": 5.6, "centre_eV": -6.04, "lower_mark_eV": -7.5, "upper_mark_eV": -4.5}}, "shares_within_0.3_eV_of_the_valence_band_top_percent": {"Ga 4s": 68, "F 2p": 12, "Ga 4p": 8, "Cr 3d": 8, "the rest": 3}, "shares_within_0.3_eV_of_the_conduction_band_bottom_percent": {"Ga 4p": 81, "F 2p": 6, "Cr 3d": 6, "Ga 4s": 3, "the rest": 5}, "shares_of_the_highest_filled_state_percent": {"Ga 4s": 74, "F 2p": 13, "Cr 3d": 6, "Ga 4p": 5, "the rest": 2}, "shares_of_the_lowest_empty_state_percent": {"Ga 4p": 86, "F 2p": 7, "Cr 3d": 2, "the rest": 4}}, "ground_state": {"method": "r²SCAN+U+rVV10", "program": "our DFT code", "energy_above_hull_meV_per_atom": 210, "magnetic_order": "antiferromagnetic"}, "notes_on_the_results": {"notes": ["The remaining notes are on the crystal's structure and ground state.", "The crystal's relaxation moved far from the starting structure.", "The electrons with a U may settle in several states, and this is the lowest that a search found in this cell."]}, "run_times": {"this_property": ["Our DFT code, r²SCAN+U+rVV10 single point with density of states (10 atoms, 168 k-points, 1,344-point k-mesh for the density of states, spin-polarised): 1.9 min on 16 vCPUs (AMD EPYC)."]}}